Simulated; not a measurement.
{"material": "R-3m PtTe(0001) on P-6m2 MoP(0001)", "family": "joints between two conductors", "design": {"substrate": "MoP", "film": "PtTe", "fit": 1}, "method": "One abrupt interface between two stoichiometric slabs in vacuum, at 0 K, with the film strained to the substrate. Indices are on the axes of each space group's standard setting. Each crystal was relaxed beforehand in r²SCAN+rVV10 in VASP. The learned potential PET-MAD ranked its faces and endings, and with D3 chose the arrangement, and but for magnetic metals and some other magnets set the film's thinning and inner displacements and each slab's far face, which DFT holds as they are. r²SCAN+rVV10 in our DFT code (PAW, 480 eV, dipole correction) relaxed up to 6 Å on each side of the interface, and the same atoms of each slab alone, for up to three pairs of endings. The values are those of the pair with the highest work of separation less the cost of its two cuts, which is the potential's less what the bare slabs gain in DFT.", "check_against_measurements": {"summary": "The works were compared with published values for 30 pairs. The 6 pairs of solid elements, whose values rest on estimated surface energies, were 0.27 J/m² off (root mean square), but the 24 of a metal on a carbide, nitride or boride, mostly measured as liquid drops and then raised by 28% (the median by which the solid metals' calculated surface energies exceed their liquids' measured surface tensions), were 1.3 J/m² too high on average, and their differences hardly beat predicting none (1.15 against 1.26 J/m²). The work functions of 41 faces, nearly all of elements, were 0.31 eV off, and 0.11 eV too low on average. Works between other compounds, and the distance, are unchecked. About a fifth of the library was added after this comparison: most of its magnets, ordered alloys and semimetals, every crystal of over 24 atoms, and those with Pr, Nd or a noble gas.", "properties": {"work of separation": {"bar": "missed, with an error in a change of 1.18 J/m², against a bar of 0.45 and 1.44 for predicting no change", "least_change_taken_as_resolved": "1.45 J/m²"}, "contact potential": {"bar": "missed, with an error in a change of 0.41 eV, against a bar of 0.30 and 0.82 for predicting no change", "least_change_taken_as_resolved": "0.45 eV"}}}, "warnings": ["Nothing tests how far the two crystals would react in time, or whether this interface could be grown. Other faces, endings or oxygen contents can give very different values."], "substrate": {"formula": "MoP", "space_group": "P-6m2", "lattice_lengths_A": [3.229, 3.229, 3.18], "face": "(0001)", "cells_in_the_ending": 1, "outer_planes_before_relaxing": "Mo, P at 1.6 Å", "on_the_relaxed_bare_face": "each element's outermost atom lies at a depth of 0.0 Å for Mo and 1.4 Å for P", "bare_work_function_eV": 4.23}, "film": {"formula": "PtTe", "space_group": "R-3m", "lattice_lengths_A": [3.96, 3.96, 20.328], "face": "(0001)", "cells_in_the_ending": 1, "outer_planes_before_relaxing": "Te, Pt at 1.2 Å, Pt at 2.7 Å", "on_the_relaxed_bare_face": "each element's outermost atom lies at a depth of 0.0 Å for Te and 1.3 Å for Pt", "note": "The lattice lengths are the unstrained crystal's, and the bare levels the strained film's.", "bare_work_function_eV": 4.72}, "fit": "9 cells of PtTe(0001) on 13 of MoP(0001), with [11-20] along [7-5-20], in 117.4 Å² and 176 atoms; the film is strained by −2.0% and −2.0% in the plane and +2.9% along its normal", "values": {"work_of_separation_J_per_m2": 2.46, "shortest_distance_across_A": 2.64, "contact_potential_eV": 0.49}, "standard_errors": {}, "definitions": {"work_of_separation_J_per_m2": "The energy to part the interface into two relaxed slabs, with the film still strained.", "shortest_distance_across_A": "The shortest distance between an atom of the substrate and one of the film.", "contact_potential_eV": "The film's work function less the substrate's, on the bare faces that join."}, "search": ["the learned potential PET-MAD, with D3's dispersion, relaxed 32 placings of 2 pairs of endings, and has a work of separation of 2.69 J/m² for this one", "MoP ends, before relaxing and in one cell of its face, in Mo, P at 1.6 Å", "PtTe ends, before relaxing and in one cell of its face, in Te, Pt at 1.2 Å, Pt at 2.7 Å"], "other_endings": [], "bonding": "shortest distance across 2.64 Å (Te–Mo, the film's atom first); contacts within 1.17 times their covalent radii and 0.7 Å of both atoms' shortest: Te–Mo 17.9 per nm² at 2.64–3.39 Å, Pt–Mo 0.9 per nm² at 3.37 Å", "structure": {"cell_A": [[-3.229, 11.186, 0.0], [-8.073, -8.39, 0.0], [0.0, 0.0, 38.4]], "symbols": "P Mo P Mo P Mo P Mo P Mo P Mo P Mo P Mo P Mo P Mo P Mo P Mo P Mo P Mo P Mo P Mo P Mo P Mo P Mo P Mo P Mo P Mo P Mo P Mo P Mo P Mo P Mo P Mo P Mo P Mo P Mo P Mo P Mo P Mo P Mo P Mo P Mo P Mo P Mo P Mo P Mo P Mo P Mo P Mo P Mo P Mo P Mo P Mo P Mo P Mo P Mo P Mo Te Pt Pt Te Te Pt Pt Te Te Pt Pt Te Te Pt Pt Te Te Pt Pt Te Te Pt Pt Te Te Pt Pt Te Te Pt Pt Te Te Pt Pt Te Te Pt Pt Te Te Pt Pt Te Te Pt Pt Te Te Pt Pt Te Te Pt Pt Te Te Pt Pt Te Te Pt Pt Te Te Pt Pt Te Te Pt Pt Te", "substrate_atoms": 104, "positions_from_the_learned_potential_A": [[-6.46, -3.73, 6.98], [-6.46, -5.6, 8.57], [-6.46, -3.73, 10.16], [-6.46, -5.59, 11.75], [-6.46, -3.73, 13.34], [-6.46, -5.59, 14.91], [-6.46, -3.73, 16.57], [-6.47, -5.57, 18.02], [-8.07, -0.93, 6.98], [-8.07, -2.8, 8.57], [-8.07, -0.93, 10.16], [-8.07, -2.8, 11.75], [-8.06, -0.93, 13.35], [-8.07, -2.8, 14.92], [-8.08, -0.93, 16.56], [-8.04, -2.8, 18.02], [-9.69, 1.86, 6.98], [-9.69, -0.0, 8.57], [-9.69, 1.86, 10.16], [-9.69, -0.0, 11.75], [-9.68, 1.87, 13.34], [-9.68, -0.0, 14.88], [-9.69, 1.85, 16.53], [-9.71, -0.03, 17.97], [-4.84, -0.93, 6.98], [-4.84, -2.8, 8.57], [-4.84, -0.93, 10.16], [-4.84, -2.8, 11.75], [-4.85, -0.93, 13.35], [-4.85, -2.8, 14.91], [-4.86, -0.93, 16.6], [-4.86, -2.81, 18.02], [-6.46, 1.86, 6.98], [-6.46, -0.0, 8.57], [-6.46, 1.86, 10.16], [-6.46, -0.0, 11.75], [-6.45, 1.87, 13.37], [-6.45, 0.02, 14.95], [-6.47, 1.89, 16.66], [-6.52, -0.04, 18.09], [-8.07, 4.66, 6.98], [-8.07, 2.79, 8.57], [-8.07, 4.66, 10.16], [-8.07, 2.8, 11.75], [-8.07, 4.66, 13.36], [-8.06, 2.81, 14.94], [-8.06, 4.68, 16.6], [-8.2, 2.83, 18.05], [-3.23, 1.86, 6.98], [-3.23, -0.0, 8.57], [-3.23, 1.86, 10.16], [-3.23, -0.0, 11.75], [-3.24, 1.87, 13.37], [-3.24, 0.0, 14.94], [-3.25, 1.84, 16.66], [-3.2, -0.12, 18.05], [-4.84, 4.66, 6.98], [-4.84, 2.79, 8.57], [-4.84, 4.66, 10.16], [-4.84, 2.8, 11.75], [-4.84, 4.65, 13.37], [-4.84, 2.8, 15.0], [-4.81, 4.66, 16.66], [-4.85, 2.79, 18.22], [-6.46, 7.46, 6.98], [-6.46, 5.59, 8.57], [-6.46, 7.46, 10.16], [-6.46, 5.59, 11.75], [-6.46, 7.44, 13.35], [-6.45, 5.58, 14.95], [-6.46, 7.46, 16.56], [-6.46, 5.67, 18.09], [-8.07, -6.53, 6.98], [-3.23, 11.18, 8.57], [-8.07, -6.53, 10.16], [0.0, 0.0, 11.75], [-8.08, -6.51, 13.35], [-0.0, 0.0, 14.88], [-8.07, -6.53, 16.55], [-11.26, 2.8, 17.97], [-1.61, 4.66, 6.98], [-1.62, 2.79, 8.57], [-1.61, 4.66, 10.16], [-1.61, 2.8, 11.75], [-1.62, 4.66, 13.36], [-1.63, 2.79, 14.95], [-1.6, 4.64, 16.6], [-1.54, 2.76, 18.09], [-3.23, 7.46, 6.98], [-3.23, 5.59, 8.57], [-3.23, 7.46, 10.16], [-3.23, 5.59, 11.75], [-3.23, 7.44, 13.34], [-3.22, 5.58, 14.94], [-3.24, 7.47, 16.53], [-3.14, 5.68, 18.05], [-1.61, -0.93, 6.98], [-4.84, 8.39, 8.57], [-1.61, -0.93, 10.16], [-4.84, 8.39, 11.75], [-1.63, -0.93, 13.34], [-4.85, 8.38, 14.88], [-1.6, -0.93, 16.53], [-4.86, 8.42, 17.97], [-5.93, 6.53, 31.42], [-8.08, 5.9, 30.12], [-6.46, 4.35, 28.6], [-8.62, 3.73, 27.29], [-8.01, 5.95, 24.48], [-6.45, 4.33, 23.18], [-6.0, 6.56, 21.76], [-8.16, 5.82, 20.28], [-3.77, -0.93, 31.42], [-5.93, -1.55, 30.12], [-4.31, -3.11, 28.6], [-6.46, -3.73, 27.29], [-6.0, -1.52, 24.48], [-4.33, -3.03, 23.2], [-3.75, -0.81, 21.68], [-5.82, -1.6, 20.28], [-4.85, 2.8, 31.42], [-7.0, 2.18, 30.12], [-5.39, 0.62, 28.6], [-7.54, 0.0, 27.29], [-6.97, 2.18, 24.56], [-5.38, 0.65, 23.18], [-4.85, 2.79, 21.63], [-6.87, 1.93, 20.18], [-3.23, 9.32, 31.42], [-5.39, 8.7, 30.12], [-3.77, 7.15, 28.6], [-5.93, 6.53, 27.29], [-5.41, 8.77, 24.55], [-3.85, 7.11, 23.25], [-3.24, 9.32, 21.86], [-5.37, 8.74, 20.5], [-1.08, 1.86, 31.42], [-3.23, 1.24, 30.12], [-1.62, -0.31, 28.6], [-3.77, -0.93, 27.29], [-3.27, 1.26, 24.56], [-1.61, -0.24, 23.25], [-1.01, 1.9, 21.76], [-3.09, 1.46, 20.19], [-2.16, 5.59, 31.42], [-4.31, 4.97, 30.12], [-2.7, 3.42, 28.6], [-4.85, 2.8, 27.29], [-4.32, 4.94, 24.56], [-2.73, 3.41, 23.18], [-2.28, 5.55, 21.68], [-4.58, 4.99, 20.19], [-8.62, 3.73, 31.42], [-10.77, 3.11, 30.12], [-9.15, 1.55, 28.6], [-3.23, 9.32, 27.29], [-10.7, 3.08, 24.55], [-9.09, 1.5, 23.25], [-8.53, 3.64, 21.68], [-10.74, 3.06, 20.51], [-6.46, -3.73, 31.42], [-8.62, -4.35, 30.12], [-7.0, -5.9, 28.6], [-1.08, 1.87, 27.29], [-8.62, -4.43, 24.48], [-6.92, -5.94, 23.2], [-6.47, -3.74, 21.73], [-8.64, -4.24, 20.27], [-7.54, 0.0, 31.42], [-9.69, -0.62, 30.12], [-8.08, -2.17, 28.6], [-2.16, 5.6, 27.29], [-9.75, -0.67, 24.55], [-8.15, -2.23, 23.2], [-7.54, -0.09, 21.76], [-9.75, -0.63, 20.51]], "relaxed_positions_A": [[-6.46, -3.73, 6.98], [-6.46, -5.6, 8.57], [-6.46, -3.73, 10.16], [-6.46, -5.59, 11.75], [-6.46, -3.73, 13.33], [-6.46, -5.6, 14.91], [-6.45, -3.73, 16.5], [-6.49, -5.52, 17.98], [-8.07, -0.93, 6.98], [-8.07, -2.8, 8.57], [-8.07, -0.93, 10.16], [-8.07, -2.8, 11.75], [-8.06, -0.93, 13.34], [-8.08, -2.79, 14.91], [-8.08, -0.92, 16.53], [-7.98, -2.8, 17.99], [-9.69, 1.86, 6.98], [-9.69, -0.0, 8.57], [-9.69, 1.86, 10.16], [-9.69, 0.0, 11.75], [-9.68, 1.87, 13.34], [-9.68, 0.01, 14.89], [-9.68, 1.84, 16.53], [-9.72, -0.05, 17.97], [-4.84, -0.93, 6.98], [-4.84, -2.8, 8.57], [-4.84, -0.93, 10.16], [-4.84, -2.8, 11.75], [-4.85, -0.92, 13.34], [-4.84, -2.79, 14.9], [-4.87, -0.92, 16.59], [-4.88, -2.85, 17.98], [-6.46, 1.86, 6.98], [-6.46, -0.0, 8.57], [-6.46, 1.86, 10.16], [-6.46, 0.0, 11.75], [-6.45, 1.88, 13.36], [-6.46, 0.03, 14.95], [-6.48, 1.91, 16.66], [-6.54, -0.06, 18.09], [-8.07, 4.66, 6.98], [-8.07, 2.79, 8.57], [-8.07, 4.66, 10.16], [-8.07, 2.8, 11.75], [-8.07, 4.66, 13.35], [-8.06, 2.81, 14.94], [-8.05, 4.69, 16.59], [-8.22, 2.85, 18.08], [-3.23, 1.86, 6.98], [-3.23, -0.0, 8.57], [-3.23, 1.86, 10.16], [-3.23, 0.0, 11.75], [-3.24, 1.87, 13.36], [-3.25, 0.0, 14.94], [-3.25, 1.83, 16.66], [-3.2, -0.16, 18.07], [-4.84, 4.66, 6.98], [-4.84, 2.79, 8.57], [-4.84, 4.66, 10.16], [-4.84, 2.8, 11.75], [-4.84, 4.65, 13.36], [-4.85, 2.8, 15.0], [-4.8, 4.66, 16.66], [-4.84, 2.8, 18.25], [-6.46, 7.46, 6.98], [-6.46, 5.59, 8.57], [-6.46, 7.46, 10.16], [-6.46, 5.59, 11.75], [-6.46, 7.44, 13.34], [-6.44, 5.58, 14.95], [-6.44, 7.47, 16.53], [-6.45, 5.7, 18.1], [-8.07, -6.53, 6.98], [-3.23, 11.18, 8.57], [-8.07, -6.53, 10.16], [0.0, 0.0, 11.75], [-8.09, -6.51, 13.34], [-0.0, 0.0, 14.89], [-8.07, -6.54, 16.53], [-11.24, 2.8, 17.97], [-1.61, 4.66, 6.98], [-1.62, 2.79, 8.57], [-1.61, 4.66, 10.16], [-1.61, 2.8, 11.75], [-1.62, 4.65, 13.35], [-1.63, 2.79, 14.95], [-1.6, 4.64, 16.6], [-1.52, 2.74, 18.09], [-3.23, 7.46, 6.98], [-3.23, 5.59, 8.57], [-3.23, 7.46, 10.16], [-3.23, 5.59, 11.75], [-3.23, 7.44, 13.34], [-3.22, 5.58, 14.95], [-3.25, 7.47, 16.53], [-3.12, 5.71, 18.07], [-1.61, -0.93, 6.98], [-4.84, 8.39, 8.57], [-1.61, -0.93, 10.16], [-4.84, 8.39, 11.75], [-1.63, -0.92, 13.33], [-4.84, 8.39, 14.89], [-1.59, -0.91, 16.53], [-4.87, 8.45, 17.96], [-5.93, 6.54, 31.46], [-8.08, 5.92, 30.16], [-6.47, 4.37, 28.64], [-8.62, 3.75, 27.33], [-8.01, 5.94, 24.47], [-6.45, 4.31, 23.19], [-6.02, 6.54, 21.75], [-8.2, 5.8, 20.24], [-3.77, -0.92, 31.46], [-5.93, -1.54, 30.16], [-4.31, -3.09, 28.64], [-6.46, -3.71, 27.33], [-6.01, -1.52, 24.46], [-4.33, -3.03, 23.19], [-3.75, -0.8, 21.67], [-5.8, -1.62, 20.25], [-4.85, 2.81, 31.46], [-7.0, 2.19, 30.16], [-5.39, 0.64, 28.64], [-7.54, 0.02, 27.33], [-6.96, 2.19, 24.57], [-5.37, 0.65, 23.2], [-4.85, 2.79, 21.62], [-6.86, 1.9, 20.18], [-3.24, 9.34, 31.46], [-5.39, 8.72, 30.16], [-3.77, 7.16, 28.64], [-5.93, 6.54, 27.33], [-5.42, 8.77, 24.54], [-3.87, 7.09, 23.26], [-3.24, 9.32, 21.91], [-5.35, 8.72, 20.55], [-1.08, 1.88, 31.46], [-3.24, 1.26, 30.16], [-1.62, -0.29, 28.64], [-3.77, -0.91, 27.33], [-3.27, 1.27, 24.57], [-1.63, -0.23, 23.27], [-1.02, 1.92, 21.77], [-3.07, 1.49, 20.19], [-2.16, 5.61, 31.46], [-4.31, 4.99, 30.16], [-2.7, 3.43, 28.64], [-4.85, 2.81, 27.33], [-4.33, 4.93, 24.57], [-2.74, 3.41, 23.19], [-2.3, 5.55, 21.66], [-4.6, 4.98, 20.19], [-8.62, 3.74, 31.46], [-10.77, 3.12, 30.16], [-9.16, 1.57, 28.64], [-3.24, 9.34, 27.33], [-10.69, 3.08, 24.54], [-9.08, 1.5, 23.26], [-8.51, 3.62, 21.66], [-10.77, 3.05, 20.55], [-6.47, -3.71, 31.46], [-8.62, -4.33, 30.16], [-7.0, -5.89, 28.64], [-1.08, 1.88, 27.33], [-8.61, -4.45, 24.46], [-6.92, -5.95, 23.2], [-6.47, -3.74, 21.75], [-8.64, -4.21, 20.25], [-7.54, 0.02, 31.46], [-9.69, -0.61, 30.16], [-8.08, -2.16, 28.64], [-2.16, 5.61, 27.33], [-9.77, -0.69, 24.53], [-8.16, -2.24, 23.19], [-7.52, -0.09, 21.77], [-9.73, -0.59, 20.55]], "largest_force_eV_per_A": 0.031}, "run_times": ["structure search with the learned potential PET-MAD and D3 (176 atoms): 198 s on 16 vCPUs (AMD EPYC).", "r²SCAN+rVV10 relaxation of a slab in our DFT code, 3 runs (72 to 176 atoms): 112 to 859 s each on 16 vCPUs (Intel Xeon).", "r²SCAN+rVV10 single point of a slab in our DFT code (176 atoms): 346 s on 60 vCPUs (Intel Xeon).", "r²SCAN+rVV10 single point of a slab in our DFT code, 2 runs (72 to 104 atoms): 148 to 150 s each on 16 vCPUs (Intel Xeon)."]}